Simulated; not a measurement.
{"formula": "Sr3Ru4Sn4", "space_group": "I-43m", "property": "orbital make-up of the electronic states", "method": {"name": "r²SCAN, with Löwdin's projections of the states", "program": "our DFT code", "known_error": "In our tests on 61 crystals, our DFT code and VASP agreed within 0.05 eV on a centre and 1 point on a share nine times in ten, but another choice of orbitals often changes a share by 10 to 60% of itself, and typically moves a centre by 0.1 eV, or by 0.3 for an early metal's d and 0.7 for a metal's p."}, "notes": ["Our DFT code projects the states on free atoms' orbitals, made orthogonal by Löwdin's method, and our own script averages over energy, so counts and shares are approximate.", "A shell's centre is the mean energy of the middle 80% of its filled states, over all its element's atoms, and its marks are the means around their 10% and 90% points. Its count includes its share of the bonds, so a formally empty shell has one too.", "Energies are from the Fermi level, and states are counted down to −12 eV, or −17 for Sn 5s and Sn 5p. A shell may have gaps between its marks, so its centre is a mean and needn't be a level. Weight in a distant band can pull a mark far out, and the centre too.", "Densities of states are of both spins, and are converged to about 5%, except beside narrow peaks and in dips. Those at the Fermi level are averaged over about 0.1 eV, so beside a steep edge they take in its tail.", "The rest of the states lies in shells that aren't named, such as most elements' outer s, or in no orbital, as between the atoms. Most metals' empty p shells aren't projected on, so their neighbours' counts and shares take in part of that weight.", "The empty d shell of Sr is projected on for the shares, and not for the counts.", "The d shell of Sr is wide enough to take in part of the neighbours' states, so its weight at the Fermi level can be too high.", "These states are calculated without spin–orbit coupling, which would split Sn 5p."], "structure": {"cell": {"a": 8.117}, "sites": [["Sr", "6b", 0, 0.5, 0.5], ["Ru", "8c", 0.1184, 0.1184, 0.1184], ["Sn", "8c", 0.3044, 0.3044, 0.3044]], "relaxed_in": "r²SCAN", "starting_structure": "a calculated one from the Open Quantum Materials Database"}, "values": {"filled_shells": {"Ru 4d": {"electrons_per_atom": 7.6, "centre_eV": -2.08, "lower_mark_eV": -4.1, "upper_mark_eV": -0.6}, "Sn 5s": {"electrons_per_atom": 1.5, "centre_eV": -7.7, "lower_mark_eV": -8.5, "upper_mark_eV": -4.7}, "Sn 5p": {"electrons_per_atom": 3.1, "centre_eV": -2.55, "lower_mark_eV": -4.2, "upper_mark_eV": -0.8}}, "states_at_the_fermi_level_per_eV_per_atom": 0.67, "mean_states_per_eV_per_atom_in_ranges_from_the_fermi_level": {"−1.5 to 0 eV": 0.96, "−0.3 to 0 eV": 0.67, "0 to 0.3 eV": 0.65, "0 to 1.5 eV": 0.4}, "shares_at_the_fermi_level_percent": {"Ru 4d": 59, "Sn 5p": 19, "Sr 4d": 13, "Sn 5s": 2, "the rest": 7}, "states_at_the_fermi_level_per_eV_per_atom_of_its_element": {"Sr 4d": 0.33, "Ru 4d": 1.09, "Sn 5s": 0.041, "Sn 5p": 0.35}}, "ground_state": {"method": "r²SCAN", "program": "our DFT code", "energy_above_hull_meV_per_atom": 83, "magnetic_order": "none"}, "notes_on_the_results": {"notes": ["Within 1.5 eV of the Fermi level the density of states, per eV and atom and averaged over about 0.1 eV, is highest (1.65) at −0.90 eV. It stays above half of that from −1.18 to −0.73 eV. Within 1.5 eV of the Fermi level it is lowest (0.051) at +1.25 eV."]}, "run_times": {"this_property": ["Our DFT code, r²SCAN single point with density of states, 2 runs (11 atoms, 6×6×6 k-mesh, 12×12×12 k-mesh for the density of states): 24 to 25 s each on 16 vCPUs (AMD EPYC).", "Of these, the runs added for the analysis of the shells (methods run: r²SCAN) used 6.7 vCPU-minutes.", "Of these, the runs added for the analysis of the Fermi level (methods run: r²SCAN) used 6.4 vCPU-minutes.", "A calculation may also rest on runs that weren't added for it."]}}